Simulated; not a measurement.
{"formula": "TlSbS2", "space_group": "P-1", "property": "Mössbauer parameters", "of": {"nucleus": "121Sb"}, "method": {"name": "r²SCAN+rVV10", "program": "dft", "known_error": "In our tests its isomer shifts missed 16 measured ones by 0.5 mm/s on average, and its quadrupole couplings missed 83 measured ones of various elements, three of them Sb's, by 10% in the median."}, "notes": ["The parameters are for atoms at rest. Velocities are for the γ ray of 37.13 keV. The coupling is eQVzz, for the ground level's tabulated quadrupole moment Q of −543 mb (Stone, IAEA, INDC(NDS)-0833, 2021). A site's number counts its element's sites in the structure's order.", "The isomer shift is against InSb, from the density at the nucleus by a straight line that is fitted to the measured shifts of 16 sites. In our tests that line put InSb itself at +0.47 mm/s, and not at zero. How well it ranks similar crystals hasn't been tested.", "Spin–orbit coupling is left out, which can move the gradients at and beside Tl and Sb. In our tests it moved some heavy elements' by next to nothing, and Bi's in Bi₂Se₃ by over half.", "The remaining notes are on the crystal's structure and ground state.", "The gap in r²SCAN+rVV10 is typically 20 to 30% too narrow, by our tests."], "values": {"sites": {"Sb1": {"isomer_shift_mm_per_s": -4.02, "quadrupole_coupling_mm_per_s": 11.58, "Vzz_1e21_V_per_m2": -26.4, "asymmetry": 0.49, "Vzz_axis": "at 43° to its shortest bond (to S)"}, "Sb2": {"isomer_shift_mm_per_s": -4.51, "quadrupole_coupling_mm_per_s": 10.97, "Vzz_1e21_V_per_m2": -25.0, "asymmetry": 0.56, "Vzz_axis": "at 44° to its shortest bond (to S)"}}, "mean_isomer_shift_mm_per_s": -4.26}, "structure": {"cell": {"a": 6.148, "b": 6.319, "c": 11.78, "alpha": 101.37, "beta": 97.6, "gamma": 104.03}, "sites": [["Tl", "2i", 0.0606, 0.3087, 0.1613], ["Tl", "2i", 0.3987, 0.7169, 0.5841], ["Sb", "2i", 0.095, 0.2168, 0.6556], ["Sb", "2i", 0.468, 0.7854, 0.0939], ["S", "2i", 0.0877, 0.1824, 0.4058], ["S", "2i", 0.1271, 0.2134, 0.8803], ["S", "2i", 0.4863, 0.8125, 0.8613], ["S", "2i", 0.499, 0.7795, 0.3251]], "relaxed_in": "r²SCAN+rVV10", "starting_structure": "a measured one from the Crystallography Open Database"}, "ground_state": {"method": "r²SCAN+rVV10", "program": "dft", "energy_above_hull_meV_per_atom": 0, "magnetic_order": "none"}, "notes_on_the_results": {"notes": ["By Löwdin's projections, Sb1's valence shell holds 1.74 s and 2.46 p electrons, of which the p orbital along the axis of Vzz holds 0.97 electrons, and the two across it 0.74 each on average; Sb2's valence shell holds 1.78 s and 2.43 p electrons, of which the p orbital along the axis of Vzz holds 0.96 electrons, and the two across it 0.74 each on average. These counts move charge from anions to cations, so they compare only between sites with like neighbours, and to about 0.03 electron. In our tests such counts followed large changes of a gradient, but not always those of about 10%. In a few test crystals an s electron was worth about −19 mm/s of shift, and a p electron +1."]}, "run_times": {"this_property": ["r²SCAN+rVV10 single point with electric field gradients (16 atoms, 108 k-points): 14 s on 16 vCPUs (AMD EPYC).", "r²SCAN+rVV10 single point (16 atoms, 108 k-points): 23 s on 16 vCPUs (AMD EPYC).", "Together these used 9.9 vCPU-minutes."]}}